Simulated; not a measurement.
{"formula": "Cs3LiU2S6", "space_group": "C2/m", "property": "relaxed structure and formation energy", "method": {"name": "r²SCAN+rVV10", "program": "dft", "known_error": "On compounds of Pa to Cm in our tests, with or without rVV10, it missed over 50 measured formation enthalpies by 0.07 to 0.08 eV per atom and 147 volumes by 2.2% on average. Its competing phases and elements may have used any of our builds. Put on one zero, their energies agreed within 0.13 meV per atom in nine of ten, but about one magnetic run in fifty ended in another state."}, "notes": ["A learned potential took the relaxation's first steps, and DFT finished it. No distortion of lower symmetry was looked for, except any that an order of spins or orbitals brings, so the crystal may be unstable against one.", "The values with spin–orbit coupling rest on a further run, with no atom moved and the spins started along c. All the others leave it out. With Pa to Cm we haven't tested the coupling's effect on the formation energy against measurement, and it can differ much between functionals and between programs.", "The hull is built from a list of measured and predicted phases of these elements, in the same method. Most of those were relaxed by a learned potential and then loosely by DFT, which in a few left the potential's cell as it was.", "In our tests the cohesive energies of Th to Cm missed by up to 1 eV per atom.", "A label such as Cs1 counts that element's sites, in the structure's order.", "The formation energy is relative to bcc Cs, bcc Li, α-U and orthorhombic S₈.", "Our list of phases has no other structure of this formula, so none was compared.", "A partly filled 5f shell has several states in r²SCAN, and a calculation can end in one that is up to 0.1 eV per atom above the lowest, with another gap and another ranking of the magnetic orders.", "The moments on uranium are the spins alone, without the orbital moment, which opposes the spin and is usually as large or larger. The real moments on uranium, and their order, may be quite different, or they may vanish.", "Uranium has no stable isotope, so this crystal is radioactive.", "Its two gaps alone don't show whether spin–orbit coupling has inverted the bands.", "r²SCAN+rVV10 can give a metal moments that are too large, or that the real one lacks, and can choose the wrong order."], "caution": "Some of these results are doubtful; see the notes after them.", "values": {"formation_energy_eV_per_atom": -1.702, "energy_above_hull_meV_per_atom": 13, "cohesive_energy_eV_per_atom": 4.57, "band_gap_eV": 0.0, "states_at_fermi_level_per_eV_per_atom": 0.17, "unenhanced_sommerfeld_coefficient_mJ_per_K2_per_mol_of_atoms": 0.41, "density_g_per_cm3": 5.17, "volume_Å3_per_atom": 28.76, "magnetic_order": "ferromagnetic", "kind_of_order_is_decided_in_this_method": false, "net_moment_μB_per_formula_unit": 4.0, "formation_energy_with_spin_orbit_eV_per_atom": -1.713, "band_gap_with_spin_orbit_eV": 0.12, "dimensions_of_bonding": 3, "is_polar": false, "nearest_neighbours_Å": {"U–S": 2.71, "Li–S": 2.83, "Cs–S": 3.41}, "neighbours": {"Cs1": "6 S (2 at 3.41 and 4 at 3.51 Å)", "Cs2": "6 S (2 at 3.43, 2 at 3.47 and 2 at 3.49 Å)", "Li": "6 S (2 at 2.83 and 4 at 2.90 Å) [LiS₆ octahedron, angles 83 to 97°]", "U": "6 S (2 at 2.71 and 4 at 2.72 Å) [US₆ octahedron, angles 82 to 95°]", "S1": "2 U at 2.71 Å, 1 Li at 2.83 Å and 3 Cs (1 at 3.41 and 2 at 3.47 Å)", "S2": "2 U at 2.72 Å, 1 Li at 2.90 Å and 3 Cs (1 at 3.43, 1 at 3.49 and 1 at 3.51 Å)"}, "shortest_distances_of_other_pairs_Å": {"Cs–Cs": 3.87}, "lowest_mixture_of_other_formulas": [{"formula": "Cs2US3", "space_group": "C2/m", "share_of_atoms": 0.5, "formation_energy_eV_per_atom": -1.681, "structure_is_by_analogy": true}, {"formula": "CsLiUS3", "space_group": "Cmcm", "share_of_atoms": 0.5, "formation_energy_eV_per_atom": -1.748, "structure_is_from": "OQMD"}], "energy_above_that_mixture_meV_per_atom": 13}, "structure": {"cell": {"a": 7.056, "b": 12.256, "c": 8.313, "beta": 106.2}, "sites": [["Cs", "2a", 0, 0, 0], ["Cs", "4g", 0, 0.3423, 0], ["Li", "2d", 0, 0.5, 0.5], ["U", "4h", 0, 0.167, 0.5], ["S", "4i", 0.2114, 0, 0.6779], ["S", "8j", 0.2371, 0.3235, 0.6845]], "relaxed_in": "r²SCAN+rVV10", "before_relaxation": {"source": "a calculated one from the Alexandria database", "space_group": "C2/m", "cell": {"a": 7.128, "b": 12.379, "c": 8.345, "beta": 106.34}, "sites": [["Cs", "2a", 0, 0, 0], ["Cs", "4g", 0, 0.3413, 0], ["Li", "2d", 0, 0.5, 0.5], ["U", "4h", 0, 0.167, 0.5], ["S", "4i", 0.209, 0, 0.6759], ["S", "8j", 0.2368, 0.323, 0.6815]]}}, "notes_on_the_results": {"notes": ["The states at the Fermi level are averaged over about 0.1 eV. Its bands overlap so little that this average may be what gives it most of them, so they and the Sommerfeld coefficient are only rough.", "Through its 6 S, Li shares edges with 6 U. Through its 6 S, U shares edges with 3 Li and 3 U. That count leaves out Cs.", "The magnetic order is undecided, since the lowest states are too close to rank with confidence.", "Any gap is under 0.05 eV, as the valence and conduction bands touch or nearly do. r²SCAN puts the filled 5f levels of uranium too high and the empty ones too low, which can close a gap, and then makes its magnetic order unreliable.", "Its bands, in r²SCAN+rVV10, touch or overlap only slightly, and that functional can close a real gap."]}, "run_times": {"relaxation_and_ground_state": ["The learned potential PET-OMat, first guess at the structure, which DFT may not use (12 atoms): 8 s on 4 vCPUs (AMD EPYC).", "r²SCAN+rVV10 single point (12 atoms, 30 k-points, spin-polarised): 23 s on 4 vCPUs (AMD EPYC).", "r²SCAN+rVV10 single point, 15 runs (light settings): from 11 s (24 atoms, 80 k-points, spin-polarised) to 68 s (48 atoms, 48 k-points, spin-polarised) on 16 vCPUs, summing to 7.7 min.", "r²SCAN+rVV10 relaxation, 6 runs (spin-polarised): from 1.9 min (12 atoms, 240 k-points, 2 steps) to 13 min (48 atoms, 16 k-points, 9 steps) on 16 vCPUs, summing to 36 min.", "r²SCAN+rVV10 single point, 3 runs (12 atoms, spin-polarised): from 16 s to 53 s (both of those: 180 k-points, light settings) on 16 vCPUs, summing to 1.8 min.", "r²SCAN+rVV10 single point with band energies, 5 runs (12 atoms, 288 k-points, spin-polarised): from 29 s (bands at 65 k-points) to 64 s (bands at 31 k-points) on 16 vCPUs, summing to 3.6 min.", "r²SCAN+rVV10 single point with density of states (12 atoms, 4×4×4 k-mesh, 8×8×8 k-mesh for the density of states, spin-polarised): 28 s on 16 vCPUs (Intel Xeon).", "r²SCAN+rVV10+SOC single point with density of states (12 atoms, 4×4×4 k-mesh, 8×8×8 k-mesh for the density of states): 4.3 min on 16 vCPUs (AMD EPYC).", "r²SCAN+rVV10+SOC single point with band energies, 2 runs (12 atoms, 4×4×4 k-mesh): 41 s (with a search for the band edges over many further k-points) and 50 s (bands at 15 k-points) on 16 vCPUs (Intel Xeon).", "Together these used 15 vCPU-hours."]}}